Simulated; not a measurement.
{"formula": "CaHfGeO5", "space_group": "C2/c", "property": "infrared spectrum", "method": {"name": "r²SCAN, from the harmonic vibrations at Γ and the Born charges", "program": "dft", "known_error": "In our tests of r²SCAN on 200 measured infrared and Raman lines of 41 crystals, half of the frequencies were within 1.6% and nine in ten within 7%, soft ones worst, but no intensity was compared with a measurement."}, "notes": ["By symmetry, the optical modes are 9Ag + 12Bg, seen in Raman spectra alone; and 11Au + 13Bu, seen in infrared spectra alone.", "Only a few kinds of bond are examined in naming a mode's motion, so it may also stretch others.", "The lines are at their harmonic, transverse frequencies, and a negative one is imaginary. Stability away from Γ wasn't calculated. Intensities are areas, averaged over directions and for a mole of the formula as it's written. A relative one has the largest as 100, and is null where symmetry forbids the line. Brackets give the direction of the field that is absorbed. Only the main shares of the kinetic energy are given.", "The values leave out spin–orbit coupling.", "The remaining notes are on the crystal's structure and ground state.", "The gap in r²SCAN is typically 20 to 30% too narrow, by our tests."], "caution": "Some of these results are doubtful; see the notes after them.", "values": {"infrared_active_lines": 24, "strongest_line_cm-1": 544, "its_intensity_km_per_mol": 1266, "total_intensity_km_per_mol": 6873, "highest_polar_longitudinal_frequency_cm-1": 843, "lines": [{"frequency_cm-1": -10, "symmetry": "Bg", "relative_intensity": null, "raman_active": true, "kinetic_energy": "Ca 72%, O 23%"}, {"frequency_cm-1": 51, "symmetry": "Bu (⊥ b)", "relative_intensity": 11, "raman_active": false, "kinetic_energy": "Ca 81%"}, {"frequency_cm-1": 97, "symmetry": "Bu (⊥ b)", "relative_intensity": 0, "raman_active": false, "kinetic_energy": "Hf 66%, O 22%"}, {"frequency_cm-1": 98, "symmetry": "Au (∥ b)", "relative_intensity": 0, "raman_active": false, "kinetic_energy": "Hf 65%, O 26%"}, {"frequency_cm-1": 107, "symmetry": "Bg", "relative_intensity": null, "raman_active": true, "kinetic_energy": "O 56%, Ca 25%, Ge 19%"}, {"frequency_cm-1": 140, "symmetry": "Bg", "relative_intensity": null, "raman_active": true, "kinetic_energy": "O 66%, Ge 29%"}, {"frequency_cm-1": 141, "symmetry": "Bu (⊥ b)", "relative_intensity": 11, "raman_active": false, "kinetic_energy": "Hf 39%, Ge 31%, O 25%"}, {"frequency_cm-1": 141, "symmetry": "Ag", "relative_intensity": null, "raman_active": true, "kinetic_energy": "O 51%, Ge 36%", "motion": "shifts GeO₄ groups"}, {"frequency_cm-1": 180, "symmetry": "Bu (⊥ b)", "relative_intensity": 15, "raman_active": false, "kinetic_energy": "O 57%, Hf 17%, Ge 17%"}, {"frequency_cm-1": 184, "symmetry": "Au (∥ b)", "relative_intensity": 0, "raman_active": false, "kinetic_energy": "Hf 76%"}, {"frequency_cm-1": 192, "symmetry": "Bg", "relative_intensity": null, "raman_active": true, "kinetic_energy": "Ge 38%, Ca 35%, O 27%"}, {"frequency_cm-1": 197, "symmetry": "Bu (⊥ b)", "relative_intensity": 20, "raman_active": false, "kinetic_energy": "O 69%, Ca 25%"}, {"frequency_cm-1": 210, "symmetry": "Au (∥ b)", "relative_intensity": 20, "raman_active": false, "kinetic_energy": "O 65%, Hf 32%"}, {"frequency_cm-1": 216, "symmetry": "Bg", "relative_intensity": null, "raman_active": true, "kinetic_energy": "Ca 54%, Ge 27%, O 19%"}, {"frequency_cm-1": 221, "symmetry": "Bu (⊥ b)", "relative_intensity": 8, "raman_active": false, "kinetic_energy": "Ca 40%, O 37%, Hf 17%"}, {"frequency_cm-1": 229, "symmetry": "Bu (⊥ b)", "relative_intensity": 28, "raman_active": false, "kinetic_energy": "O 42%, Hf 34%, Ge 19%"}, {"frequency_cm-1": 238, "symmetry": "Au (∥ b)", "relative_intensity": 2, "raman_active": false, "kinetic_energy": "O 44%, Ge 32%, Hf 24%"}, {"frequency_cm-1": 243, "symmetry": "Ag", "relative_intensity": null, "raman_active": true, "kinetic_energy": "O 42%, Ca 35%, Ge 23%"}, {"frequency_cm-1": 264, "symmetry": "Ag", "relative_intensity": null, "raman_active": true, "kinetic_energy": "O 51%, Ca 43%"}, {"frequency_cm-1": 272, "symmetry": "Bu (⊥ b)", "relative_intensity": 20, "raman_active": false, "kinetic_energy": "O 90%"}, {"frequency_cm-1": 277, "symmetry": "Au (∥ b)", "relative_intensity": 7, "raman_active": false, "kinetic_energy": "Ca 62%, Hf 27%"}, {"frequency_cm-1": 280, "symmetry": "Bg", "relative_intensity": null, "raman_active": true, "kinetic_energy": "O 78%, Ge 21%"}, {"frequency_cm-1": 328, "symmetry": "Ag", "relative_intensity": null, "raman_active": true, "kinetic_energy": "O 98%", "motion": "bends GeO₄ groups"}, {"frequency_cm-1": 330, "symmetry": "Bg", "relative_intensity": null, "raman_active": true, "kinetic_energy": "O 90%", "motion": "turns GeO₄ groups"}, {"frequency_cm-1": 344, "symmetry": "Au (∥ b)", "relative_intensity": 58, "raman_active": false, "kinetic_energy": "O 89%", "motion": "bends GeO₄ groups"}, {"frequency_cm-1": 365, "symmetry": "Bu (⊥ b)", "relative_intensity": 29, "raman_active": false, "kinetic_energy": "O 69%, Ge 24%"}, {"frequency_cm-1": 374, "symmetry": "Au (∥ b)", "relative_intensity": 15, "raman_active": false, "kinetic_energy": "O 85%", "motion": "bends GeO₄ groups"}, {"frequency_cm-1": 408, "symmetry": "Au (∥ b)", "relative_intensity": 0, "raman_active": false, "kinetic_energy": "O 71%, Ge 21%", "motion": "bends GeO₄ groups"}, {"frequency_cm-1": 412, "symmetry": "Ag", "relative_intensity": null, "raman_active": true, "kinetic_energy": "O 93%", "motion": "bends GeO₄ groups"}, {"frequency_cm-1": 432, "symmetry": "Ag", "relative_intensity": null, "raman_active": true, "kinetic_energy": "O 85%, Ge 15%", "motion": "bends GeO₄ groups"}, {"frequency_cm-1": 434, "symmetry": "Bu (⊥ b)", "relative_intensity": 27, "raman_active": false, "kinetic_energy": "O 72%, Ge 22%", "motion": "bends GeO₄ groups"}, {"frequency_cm-1": 438, "symmetry": "Bg", "relative_intensity": null, "raman_active": true, "kinetic_energy": "O 80%, Ge 17%", "motion": "bends GeO₄ groups"}, {"frequency_cm-1": 475, "symmetry": "Bg", "relative_intensity": null, "raman_active": true, "kinetic_energy": "O 87%", "motion": "bends GeO₄ groups"}, {"frequency_cm-1": 475, "symmetry": "Au (∥ b)", "relative_intensity": 7, "raman_active": false, "kinetic_energy": "O 91%"}, {"frequency_cm-1": 516, "symmetry": "Ag", "relative_intensity": null, "raman_active": true, "kinetic_energy": "O 95%"}, {"frequency_cm-1": 544, "symmetry": "Bu (⊥ b)", "relative_intensity": 100, "raman_active": false, "kinetic_energy": "O 97%", "motion": "stretches Hf–O"}, {"frequency_cm-1": 696, "symmetry": "Bu (⊥ b)", "relative_intensity": 55, "raman_active": false, "kinetic_energy": "O 85%", "motion": "stretches Ge–O antisymmetrically"}, {"frequency_cm-1": 710, "symmetry": "Bg", "relative_intensity": null, "raman_active": true, "kinetic_energy": "O 92%", "motion": "stretches Hf–O"}, {"frequency_cm-1": 719, "symmetry": "Au (∥ b)", "relative_intensity": 66, "raman_active": false, "kinetic_energy": "O 84%, Ge 16%", "motion": "stretches Ge–O antisymmetrically"}, {"frequency_cm-1": 734, "symmetry": "Bg", "relative_intensity": null, "raman_active": true, "kinetic_energy": "O 89%", "motion": "stretches Ge–O antisymmetrically"}, {"frequency_cm-1": 748, "symmetry": "Bu (⊥ b)", "relative_intensity": 42, "raman_active": false, "kinetic_energy": "O 87%", "motion": "stretches Ge–O antisymmetrically"}, {"frequency_cm-1": 751, "symmetry": "Ag", "relative_intensity": null, "raman_active": true, "kinetic_energy": "O 87%", "motion": "stretches Ge–O antisymmetrically"}, {"frequency_cm-1": 817, "symmetry": "Au (∥ b)", "relative_intensity": 1, "raman_active": false, "kinetic_energy": "O 98%", "motion": "stretches Ge–O symmetrically"}, {"frequency_cm-1": 844, "symmetry": "Ag", "relative_intensity": null, "raman_active": true, "kinetic_energy": "O 99%", "motion": "stretches Ge–O symmetrically"}, {"frequency_cm-1": 870, "symmetry": "Bg", "relative_intensity": null, "raman_active": true, "kinetic_energy": "O 93%", "motion": "stretches Hf–O"}]}, "structure": {"cell": {"a": 6.829, "b": 9.104, "c": 7.44, "beta": 113.41}, "sites": [["Ca", "4e", 0, 0.3295, 0.25], ["Hf", "4a", 0, 0, 0], ["Ge", "4e", 0, 0.6788, 0.25], ["O", "4e", 0, 0.0838, 0.25], ["O", "8f", 0.1112, 0.2104, 0.6212], ["O", "8f", 0.1796, 0.4425, 0.9179]], "relaxed_in": "r²SCAN", "starting_structure": "a calculated one from the Alexandria database"}, "ground_state": {"method": "r²SCAN", "program": "dft", "energy_above_hull_meV_per_atom": 0, "magnetic_order": "none"}, "notes_on_the_results": {"notes": ["The Born charges, as means over directions and each element's atoms, are 2.48 for Ca, 5.34 for Hf, 3.40 for Ge and −2.24 for O. A line's dipole needn't follow from the mean Born charges, since their principal values run from −4.58 to −1.29 for O.", "The lowest vibration at Γ, at 10i cm⁻¹, is too near zero to tell whether the crystal would distort."]}, "run_times": {"this_property": ["r²SCAN DFPT Γ-point phonons, permittivity and Born charges with their ground state (16 atoms, 45 k-points, further k-points of its own for the field's response): 36 s on 16 vCPUs (AMD EPYC)."]}}